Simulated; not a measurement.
{"formula": "La2Co2P2N", "space_group": "C2/m", "property": "Bader charges", "method": {"name": "r²SCAN, with Bader's analysis of the density", "program": "our DFT code", "known_error": "In our tests on over 100 crystals, our DFT code's and VASP's mean charges of an element differed by 0.01 e in the median, and by about 0.3 e at most, in perchlorates, where our DFT code's match a calculation with all the electrons."}, "notes": ["A Bader charge is not an oxidation state: in a salt it's usually smaller, and in an alloy it also counts how the atoms share the space.", "Our own script averages the atoms' charges, and gives any maximum of the density on a bond between two like atoms of a non-metal or metalloid to those atoms.", "Electrons between the atoms, as in an electride, count as an atom's unless the density has a maximum there.", "The remaining notes are on the crystal's structure and ground state.", "A non-collinear magnetic order, of which none was calculated, may be lower.", "r²SCAN can give a metal moments that are too large, or that the real one lacks, and can choose the wrong order.", "r²SCAN puts the magnetic metals Cr, Fe and Co too low in energy beside many of their compounds, so this crystal's energy above the hull may be too high."], "caution": "The crystal's structure or ground state is in some doubt; see the notes after the results.", "structure": {"cell": {"a": 11.051, "b": 3.801, "c": 6.834, "beta": 124.49}, "sites": [["La", "4i", 0.4485, 0, 0.707], ["Co", "4i", 0.1945, 0, 0.0775], ["P", "4i", 0.1905, 0, 0.7419], ["N", "2a", 0, 0, 0]], "relaxed_in": "r²SCAN", "starting_structure": "a calculated one from the Alexandria database"}, "values": {"mean_charges_e": {"La": 1.61, "Co": 0.27, "P": -1.13, "N": -1.52}, "mean_basin_volumes_Å3": {"La": 20.4, "Co": 11.6, "P": 21.2, "N": 12.0}}, "ground_state": {"method": "r²SCAN", "program": "our DFT code", "energy_above_hull_meV_per_atom": 154, "magnetic_order": "ferromagnetic", "kind_of_order_is_decided_in_this_method": false}, "notes_on_the_results": {"notes": ["The remaining notes are on the crystal's structure and ground state.", "The magnetic order is undecided, since the lowest states are too close to rank with confidence."]}, "run_times": {"this_property": ["Our DFT code, r²SCAN single point with Bader charges (7 atoms, 1,152 k-points, spin-polarised): 77 s on 16 vCPUs (Intel Xeon)."]}}